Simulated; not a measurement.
{"formula": "TaMoIr2", "space_group": "P4/mmm", "property": "Bader charges", "method": {"name": "r²SCAN, with Bader's analysis of the density", "program": "our DFT code", "known_error": "In our tests on over 100 crystals, our DFT code's and VASP's mean charges of an element differed by 0.01 e in the median, and by about 0.3 e at most, in perchlorates, where our DFT code's match a calculation with all the electrons."}, "notes": ["A Bader charge is not an oxidation state: in a salt it's usually smaller, and in an alloy it also counts how the atoms share the space.", "Our own script averages the atoms' charges, and gives any maximum of the density on a bond between two like atoms of a non-metal or metalloid to those atoms.", "Electrons between the atoms, as in an electride, count as an atom's unless the density has a maximum there.", "The values leave out spin–orbit coupling."], "values": {"mean_charges_e": {"Ta": 1.44, "Mo": 0.69, "Ir": -1.07}, "mean_basin_volumes_Å3": {"Ta": 12.2, "Mo": 13.3, "Ir": 17.8}}, "structure": {"cell": {"a": 3.962, "c": 3.89}, "sites": [["Ta", "1a", 0, 0, 0], ["Mo", "1c", 0.5, 0.5, 0], ["Ir", "2e", 0, 0.5, 0.5]], "relaxed_in": "r²SCAN", "starting_structure": "a calculated one from the Alexandria database"}, "ground_state": {"method": "r²SCAN", "program": "our DFT code", "energy_above_hull_meV_per_atom": 44, "magnetic_order": "none"}, "run_times": {"this_property": ["Our DFT code, r²SCAN single point with Bader charges (4 atoms, 3,528 k-points): 21 s on 4 vCPUs (AMD EPYC)."]}}